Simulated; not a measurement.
{"formula": "LiTl2YBr6", "space_group": "P2_1/c", "property": "orbital make-up of the electronic states", "method": {"name": "r²SCAN+rVV10, with Löwdin's projections of the states", "program": "our DFT code", "known_error": "In our tests on 61 crystals, our DFT code and VASP agreed within 0.05 eV on a centre and 1 point on a share nine times in ten, but another choice of orbitals often changes a share by 10 to 60% of itself, and typically moves a centre by 0.1 eV, or by 0.3 for an early metal's d and 0.7 for a metal's p."}, "notes": ["Our DFT code projects the states on free atoms' orbitals, made orthogonal by Löwdin's method, and our own script averages over energy, so counts and shares are approximate.", "A shell's centre is the mean energy of the middle 80% of its filled states, over all its element's atoms, and its marks are the means around their 10% and 90% points. Its count includes its share of the bonds, so a formally empty shell has one too.", "Energies are from the valence-band top, and states are counted down to −17 eV. A shell may have gaps between its marks, so its centre is a mean and needn't be a level. Weight in a distant band can pull a mark far out, and the centre too.", "The shares of the highest filled and the lowest empty state are means over any states that are degenerate with them. Those within 0.3 eV can differ, since a flatter band nearby can outweigh that state.", "The rest of the states lies in shells that aren't named, such as most elements' outer s, or in no orbital, as between the atoms. Most metals' empty p shells aren't projected on, so their neighbours' counts and shares take in part of that weight.", "The d shell of Y is wide enough to take in part of the neighbours' states, so its weight in the filled states can be too high.", "These states are calculated without spin–orbit coupling, which would split Br 4p and Tl 6p.", "The remaining notes are on the crystal's structure and ground state.", "The gap of a halide in r²SCAN+rVV10 is typically 25 to 35% too narrow, by our tests.", "With spin–orbit coupling a gap in r²SCAN+rVV10 is usually too narrow, so it needn't be nearer the real one than the gap without."], "values": {"filled_shells": {"Tl 6s": {"electrons_per_atom": 2.0, "centre_eV": -3.21, "lower_mark_eV": -4.4, "upper_mark_eV": -0.3}, "Tl 6p": {"electrons_per_atom": 0.8, "centre_eV": null, "lower_mark_eV": null, "upper_mark_eV": -1.1}, "Y 4d": {"electrons_per_atom": 1.7, "centre_eV": null, "lower_mark_eV": null, "upper_mark_eV": -1.2}, "Br 4p": {"electrons_per_atom": 5.4, "centre_eV": -1.64, "lower_mark_eV": -3.0, "upper_mark_eV": -0.6}}, "shares_within_0.3_eV_of_the_valence_band_top_percent": {"Br 4p": 75, "Tl 6s": 22, "Y 4d": 1, "Tl 6p": 1, "the rest": 1}, "shares_within_0.3_eV_of_the_conduction_band_bottom_percent": {"Y 4d": 55, "Tl 6p": 31, "Br 4p": 7, "the rest": 7}, "shares_of_the_highest_filled_state_percent": {"Br 4p": 76, "Tl 6s": 23, "Y 4d": 1, "the rest": 1}, "shares_of_the_lowest_empty_state_percent": {"Y 4d": 49, "Tl 6p": 41, "Br 4p": 3, "the rest": 7}}, "structure": {"cell": {"a": 7.379, "b": 7.72, "c": 12.941, "beta": 124.31}, "sites": [["Li", "2a", 0, 0, 0], ["Tl", "4e", 0.2254, 0.0723, 0.748], ["Y", "2d", 0.5, 0, 0.5], ["Br", "4e", 0.1512, 0.2002, 0.4591], ["Br", "4e", 0.2637, 0.6973, 0.4606], ["Br", "4e", 0.3299, 0.0091, 0.2461]], "relaxed_in": "r²SCAN+rVV10", "starting_structure": "a calculated one from the Alexandria database"}, "ground_state": {"method": "r²SCAN+rVV10", "program": "our DFT code", "energy_above_hull_meV_per_atom": 16, "magnetic_order": "none"}, "notes_on_the_results": {"notes": ["Part of Tl 6p lies far down, among the s bands, which pull its lower mark down to −13.9 eV, and can pull its centre too, which comes out at −3.92 eV, so neither is given as a value.", "Part of Y 4d lies far down, among the s bands, which pull its lower mark down to −13.2 eV, and can pull its centre too, which comes out at −3.30 eV, so neither is given as a value."]}, "run_times": {"this_property": ["Our DFT code, r²SCAN+rVV10 single point with density of states (20 atoms, 48 k-points, 336-point k-mesh for the density of states): 30 s on 16 vCPUs (AMD EPYC)."]}}